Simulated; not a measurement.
{"formula": "Ra2B5O9I", "space_group": "Pnn2", "property": "point defect", "of": {"defect": "O vacancy", "site": ["O", "4c", 0.2326, 0.3, 0.0496]}, "method": {"name": "HSE06 supercell at one k-point, with the atoms held where r²SCAN left them after a search in PBEsol, and corrected for its size", "program": "VASP 6.6.1, with our DFT code for the band gap and the permittivities, and pydefect 0.10.1 for the correction", "known_error": "Seven anion vacancies' levels were 0.5 eV from measured ones on average."}, "notes": ["The remaining notes are on the crystal's structure and ground state.", "Nearly all the compounds of Ra from which the hull is built are copies of like elements' compounds, so a missing competing phase is likelier than usual.", "The gap in r²SCAN is typically 20 to 30% too narrow, by our tests.", "With spin–orbit coupling a gap in r²SCAN is usually too narrow, so it needn't be nearer the real one than the gap without."], "caution": "Some of these results are doubtful; see the notes after them.", "values": {"host_band_gap_eV": 5.35, "stable_charges": [2, 0], "further_charges_may_be_stable": true, "transition_levels": [{"charges": "+2/0", "above_valence_band_eV": 3.18, "below_conduction_band_eV": 2.17}]}, "structure": {"cell": {"a": 12.027, "b": 11.881, "c": 6.745}, "sites": [["Ra", "4c", 0.0218, 0.2125, 0], ["Ra", "4c", 0.2235, 0.5451, 0.1549], ["B", "4c", 0.0477, 0.7324, 0.4697], ["B", "4c", 0.1763, 0.2963, 0.5], ["B", "4c", 0.216, 0.7156, 0.6782], ["B", "4c", 0.232, 0.8121, 0.3431], ["B", "4c", 0.2571, 0.9851, 0.1334], ["O", "4c", 0.062, 0.2763, 0.418], ["O", "4c", 0.0923, 0.7193, 0.654], ["O", "4c", 0.1212, 0.7542, 0.3134], ["O", "4c", 0.1851, 0.2625, 0.7092], ["O", "4c", 0.1997, 0.4193, 0.4837], ["O", "4c", 0.2168, 0.9342, 0.3009], ["O", "4c", 0.2417, 0.7301, 0.8853], ["O", "4c", 0.2432, 0.0989, 0.0977], ["O", "4c", 0.2326, 0.3, 0.0496], ["I", "2a", 0, 0, 0.6393], ["I", "2b", 0, 0.5, -0.1325]], "relaxed_in": "r²SCAN", "starting_structure": "a guess, made by putting other elements into a known structure and scaling its cell"}, "ground_state": {"method": "r²SCAN", "program": "our DFT code", "energy_above_hull_meV_per_atom": 8, "magnetic_order": "none"}, "notes_on_the_results": {"notes": ["Charges from +2 to 0 were calculated, in a supercell of 136 atoms whose images lie 13.5 Å apart. There, at one mean-value k-point, away from Γ, VASP relaxed nine defect structures with PBEsol, and then, with r²SCAN, the best at each charge that the defect held. A relaxation stops, often at its first step in the second functional, once it is predicted to gain under 4 meV more in the first or 8 meV in the second, and that gain is counted. One that runs out of steps may have up to 50 meV left. The size correction (after Kumagai and Oba) uses a static permittivity of 6.8 to 7.4 by axis. Of three sites it is on the one that is lowest at a charge of +2, by 0.36 and 0.79 eV in PBEsol. Its other charges were started only there, and on another site its levels may differ. Of the nine sites that O has, only three were calculated.", "VASP then ran HSE06 on three of the defect's structures and on the perfect cell, with the atoms held. Those are the states that were stable in r²SCAN or might become so, and the hybrid hasn't tested any other charge. The valence-band top is the perfect cell's highest level, moved by r²SCAN's step from its k-point to the true top, and the gap of 5.3 eV is HSE06's by our DFT code. These values leave out spin–orbit coupling, which narrows the ground state's gap by 0.15 eV.", "As the Fermi level rises through the gap, the defect's charge goes from +2 to 0. (+2/0) lies 3.18 eV above the valence-band top and 2.17 eV below the conduction-band bottom. It takes more than one electron at once (negative U), and there the charge +1 lies 0.17 eV higher. No negative state was found to be stable in the gap.", "Counting from the valence-band top, the study from r²SCAN's energies, in the same gap, has (+2/0) at 3.13 eV.", "At a charge of +2, its 2 nearest B (at first 1.46 Å away) move about 0.5 Å outwards. At a charge of 0, its 2 nearest B (at first 1.46 Å away) move about 0.2 Å inwards.", "No run was made at a negative charge, since the search stops where PBEsol shows no level of the defect's own for more electrons, so such a state isn't ruled out.", "HSE06 often makes so wide a gap too narrow, by a few tenths of an eV or, in the widest, by over 2 eV, so levels may lie further from one edge or both than is given, and one just inside the true gap may be missed.", "The remaining notes are on the crystal's structure and ground state.", "The crystal's relaxation moved far from the starting structure.", "The ground state's band edges weren't searched for again with spin–orbit coupling, so its gap with that may be too wide."]}, "run_times": {"this_property": ["Our DFT code, r²SCAN single point (68 atoms, 12 k-points): 42 s on 16 vCPUs (Intel Xeon).", "Our DFT code, HSE06 single point with band energies (68 atoms, 4 k-points, bands at 1 k-point): 6.4 min on 32 vCPUs (Intel Xeon).", "Our DFT code, r²SCAN single point with band energies (68 atoms, 45 k-points, bands at 4 k-points): 2.2 min on 16 vCPUs (Intel Xeon).", "Our DFT code, r²SCAN DFPT Γ-point phonons, permittivity and Born charges with their ground state (68 atoms, 12 k-points, 96-point k-mesh for the field's response in a reduced basis): 90 min on 32 vCPUs (Intel Xeon).", "pydefect, finite-size charge corrections, 10 runs: 2 to 4 s each on 4 vCPUs, summing to 23 s.", "Its runs, timed or not, include those on the perfect crystal, and the semilocal search for the defect's structures."]}}